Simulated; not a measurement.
{"formula": "CuNiPdO4", "space_group": "Imma", "property": "relaxed structure and formation energy", "method": {"name": "r²SCAN+U (U = 3 eV on Cu and 2.4 eV on Ni)", "program": "dft", "known_error": "On oxides, oxysalts and halides of mono- and divalent Cu in our tests, each left out of the fit of its elements' energies, it missed measured formation enthalpies by 0.02 eV per atom on average. Its competing phases and elements may have used any of our builds. Put on one zero, their energies agreed within 0.13 meV per atom in nine of ten, but about one magnetic run in fifty ended in another state."}, "notes": ["A learned potential took the relaxation's first steps, and DFT finished it. No distortion of lower symmetry was looked for, except any that an order of spins or orbitals brings, so the crystal may be unstable against one.", "The hull is built from a list of measured and predicted phases of these elements, in the same method. Most of those were relaxed by a learned potential and then loosely by DFT, which in a few left the potential's cell as it was.", "The energies of the metals with a U, and of O₂, F₂ and Cl₂, each have a shift that is fitted to measured formation enthalpies.", "A label such as O1 counts that element's sites, in the structure's order.", "Our list of phases has no other structure of this formula, so none was compared.", "Its gap is called direct or indirect in the zone of the magnetic cell, which is twice as large as the crystal's primitive cell and folds its bands.", "In our tests on ten oxides and oxychlorides of divalent Cu, the gap in r²SCAN with a U missed measured ones by 0.4 eV on average, and was from 1.0 too narrow to 0.4 too wide.", "r²SCAN+U can choose the wrong magnetic order, or give one to a crystal that really has none.", "Where Cu is beyond divalent, the gap and the moments can be false: r²SCAN with a U gave both to LaCuO₃, whose films are paramagnetic metals (Wang et al., arXiv:2504.07369, 2025)."], "caution": "Some of these results are doubtful; see the notes after them.", "values": {"formation_energy_eV_per_atom": -0.822, "energy_above_hull_meV_per_atom": 25, "band_gap_eV": 0.08, "gap_is_direct": false, "least_direct_gap_eV": 0.18, "density_g_per_cm3": 6.46, "volume_Å3_per_atom": 10.74, "magnetic_order": "antiferromagnetic", "kind_of_order_is_decided_in_this_method": false, "net_moment_μB_per_formula_unit": 0.0, "dimensions_of_bonding": 3, "is_polar": false, "nearest_neighbours_Å": {"Cu–O": 1.89, "Pd–O": 2.0, "Ni–O": 2.03}, "neighbours": {"Cu": "4 O (2 at 1.89 and 2 at 2.08 Å) [CuO₄ tetrahedron, uneven bonds, angles 97 to 112°]", "Ni": "6 O (4 at 2.03 and 2 at 2.07 Å) [NiO₆ octahedron, angles 83 to 97°]", "Pd": "6 O (2 at 2.00 and 4 at 2.01 Å) [PdO₆ octahedron, angles 85 to 95°]", "O1": "1 Cu at 1.89 Å, 1 Pd at 2.00 Å and 2 Ni at 2.03 Å", "O2": "2 Pd at 2.01 Å, 1 Ni at 2.07 Å and 1 Cu at 2.08 Å"}, "shortest_distances_of_other_pairs_Å": {"Ni–Ni": 2.93, "Pd–Pd": 2.95, "Ni–Pd": 3.01, "Cu–Ni": 3.41, "Cu–Pd": 3.42, "Cu–Cu": 3.45}, "lowest_mixture_of_other_formulas": [{"formula": "NiPdO3", "space_group": "R-3", "share_of_atoms": 0.714, "formation_energy_eV_per_atom": -0.86, "structure_is_by_analogy": true}, {"formula": "CuO", "space_group": "C2/c", "share_of_atoms": 0.286, "formation_energy_eV_per_atom": -0.813, "structure_is_from": "the Materials Project"}], "energy_above_that_mixture_meV_per_atom": 25}, "structure": {"cell": {"a": 5.859, "b": 5.893, "c": 8.71}, "sites": [["Cu", "4e", 0, 0.25, 0.6455], ["Ni", "4c", 0.25, 0.25, 0.25], ["Pd", "4a", 0, 0, 0], ["O", "8h", 0, 0.0124, 0.2295], ["O", "8i", 0.233, 0.25, 0.0125]], "relaxed_in": "r²SCAN+U (U = 3 eV on Cu and 2.4 eV on Ni)", "before_relaxation": {"source": "a calculated one from the Alexandria database", "space_group": "Imma", "cell": {"a": 5.89, "b": 6.044, "c": 8.627}, "sites": [["Cu", "4e", 0, 0.25, 0.6403], ["Ni", "4c", 0.25, 0.25, 0.25], ["Pd", "4a", 0, 0, 0], ["O", "8h", 0, 0.0223, 0.2361], ["O", "8i", 0.2353, 0.25, 0.0061]]}}, "notes_on_the_results": {"notes": ["Through its 4 O, Cu shares corners with 6 Ni and 6 Pd. Through its 6 O, Ni shares edges with 2 Ni and 4 Pd, and corners with 6 Cu. Through its 6 O, Pd shares edges with 4 Ni and 2 Pd, and corners with 6 Cu.", "The formation energy is relative to Cu's fitted energy, Ni's fitted energy, fcc Pd (ferromagnetic in r²SCAN, unlike the real metal; the moments lower that metal by about 10 meV per Pd atom) and O₂'s fitted energy.", "The magnetic order is undecided, since the lowest states are too close to rank with confidence.", "Occupations of the d shells' natural orbitals, out of 1 for each spin, with U = 3 eV on Cu and 2.4 eV on Ni: Cu, majority 1.00, 0.99 × 3, 0.98 and minority 1.00, 0.99 × 2, 0.98, 0.40; Ni, majority 1.00 × 3, 0.98, 0.97 and minority 1.00, 0.99 × 2, 0.17, 0.15.", "The electrons with a U may settle in several states, and this is the lowest that a search found in this cell."]}, "run_times": {"relaxation_and_ground_state": ["The learned potential PET-OMat, first guess at the structure, which DFT may not use (14 atoms): 12 s on 4 vCPUs (Intel Xeon).", "r²SCAN+U single point, 10 runs: from 10 s (14 atoms, 200 k-points, light settings) to 26 s (28 atoms, 24 k-points, spin-polarised, light settings) on 4 vCPUs (AMD EPYC), summing to 3.2 min.", "r²SCAN+U single point, 11 runs (spin-polarised): from 13 s (14 atoms, 200 k-points, light settings) to 44 s (28 atoms, 288 k-points) on 16 vCPUs (AMD EPYC), summing to 4.8 min.", "r²SCAN+U search for the lowest filling of the orbitals, 2 runs (spin-polarised, light settings): 17 s (28 atoms, 8 k-points) and 2.0 min (14 atoms, 16 k-points) on 4 vCPUs (AMD EPYC).", "r²SCAN+U relaxation, 5 runs: from 15 s (14 atoms, 245 k-points, 7 steps) to 37 s (28 atoms, 150 k-points, spin-polarised, 2 steps) on 16 vCPUs (AMD EPYC), summing to 2.3 min.", "r²SCAN+U single point with band energies, 2 runs (28 atoms, 288 k-points, spin-polarised): 47 s (bands at 28 k-points) and 2.0 min (bands at 166 k-points) on 16 vCPUs.", "Together these used 3.0 vCPU-hours."]}}